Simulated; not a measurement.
{"formula": "TaCrB4", "space_group": "P6/mmm", "property": "magnetic ground state among collinear orders", "method": {"name": "r²SCAN", "program": "dft", "known_error": "On metals of V to Ni other than oxides and halides in our tests, it told rightly whether a magnet has a net moment or is an antiferromagnet in 82 of 96, made strong magnets' net moments 14% too large on average, and gave moments to 13 of 22 that have no magnetic order. Its competing phases and elements may have used any of our builds. Put on one zero, their energies agreed within 0.13 meV per atom in nine of ten, but about one magnetic run in fifty ended in another state."}, "notes": ["The moments are spins alone, and a site's is that within a sphere whose radius is about 0.4 of its atom's shortest bond.", "The values with spin–orbit coupling rest on a further run, with no atom moved and the spins started along c. All the others leave it out.", "r²SCAN puts the magnetic metals Cr, Fe and Co too low in energy beside many of their compounds, so one that has been made can seem unstable, most of all where that element is among its competing phases.", "Plain r²SCAN's moments in the antiferromagnetic metals that we tested were about right where the measured ones are large, but 1 to 2 μB too high where those are about 2 μB or less. Plain r²SCAN also gives moments, small or large, to many metals that have no magnetic order."], "caution": "Some of these results are doubtful; see the notes after them.", "structure": {"cell": {"a": 3.041, "c": 6.433}, "sites": [["Ta", "1a", 0, 0, 0], ["Cr", "1b", 0, 0, 0.5], ["B", "4h", "1/3", "2/3", 0.2618]], "relaxed_in": "r²SCAN", "starting_structure": "a calculated one from the Materials Project"}, "values": {"magnetic_order": "antiferromagnetic", "kind_of_order_is_decided_in_this_method": true, "net_moment_μB_per_formula_unit": 0.0, "site_moments_μB": {"Cr": [2.44, -2.44]}, "with_spin_orbit": {"sizes_of_spin_moments_μB": {"Cr": 2.42}}, "without_it_on_the_same_k_points": {"sizes_of_spin_moments_μB": {"Cr": 2.42}}, "list_of_orders": [{"order": "the ground state's order (spins opposed in none of the Cr–Cr pairs at 3.04 Å and all at 6.41 Å)", "energy_meV_per_magnetic_atom": -32}, {"order": "spins opposed in none of the Cr–Cr pairs at 3.04 Å and half at 6.41 Å", "energy_meV_per_magnetic_atom": -12.1}, {"order": "parallel spins", "energy_meV_per_magnetic_atom": 0}, {"order": "spins opposed in 1/3 of the Cr–Cr pairs at 3.04 Å and none at 6.41 Å", "energy_meV_per_magnetic_atom": 95}]}, "ground_state": {"method": "r²SCAN", "program": "dft", "energy_above_hull_meV_per_atom": 7}, "notes_on_the_results": {"notes": ["By their coarse meshes of k-points, the list's energies can be several meV off.", "Spins are parallel out to 6.08 Å, and opposed in all of the Cr–Cr pairs at 6.43 Å and in all at 7.12 Å. The spins form alternating (001) layers, 6.4 Å apart.", "This is the lowest state found from eight collinear starts. The list's distances and energies, per Cr, are from rougher runs with fewer k-points, on the structure relaxed from parallel spins. With the two compared states relaxed and with the full k-points, this state lies 35 meV per Cr below parallel spins. The list leaves out further states, from +171 up."]}}